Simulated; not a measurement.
{"formula": "MnFeCoAl", "space_group": "F-43m", "property": "magnetic moments under pressure", "method": {"name": "r²SCAN, from cells of slightly less and more volume with the shape and atoms relaxed, at 0 K", "program": "dft", "known_error": "In our tests of r²SCAN on three strongly magnetic metals, the net moment's fall with pressure was within 12% of the measured one in two of them, but three times too small in YFe₂, and in 29 crystals whose d ln m/d ln V was 1 or more, another meta-GGA found no magnetic order in half, and typically differed by a factor of two in the rest."}, "notes": ["The remaining notes are on the crystal's structure and ground state.", "r²SCAN puts the magnetic metals Cr, Fe and Co too low in energy beside many of their compounds, so one that has been made can seem unstable, most of all where that element is among its competing phases.", "r²SCAN can give a metal moments that are too large, or that the real one lacks, and can choose the wrong order."], "structure": {"cell": {"a": 5.758}, "sites": [["Mn", "4a", 0, 0, 0], ["Fe", "4c", 0.25, 0.25, 0.25], ["Co", "4d", 0.75, 0.75, 0.75], ["Al", "4b", 0.5, 0.5, 0.5]], "relaxed_in": "r²SCAN", "starting_structure": "a calculated one from the Materials Project"}, "values": {"log_moment_slope_with_log_volume": 1.59, "hydrostatic_bulk_modulus_GPa": 128}, "ground_state": {"method": "r²SCAN", "program": "dft", "energy_above_hull_meV_per_atom": 135, "magnetic_order": "ferrimagnetic"}, "notes_on_the_results": {"notes": ["With 2% less and more volume (steps of 0.02 in ln V), and the shape and atoms relaxed, in the same magnetic order, the pressure changes by +2.69 and −2.45 GPa, which is a bulk modulus of 128 GPa.", "The integral of the spin density's size, which is 1.65 μB per atom, changes by −3.22% when squeezed and by +3.16% when stretched, so d ln m/d ln V is 1.59. The net moment changes by +0.011 and −0.018 μB per formula unit."]}, "run_times": {"this_property": ["r²SCAN relaxation in a fixed cell, 3 runs (4 atoms, 16×16×16 k-mesh, spin-polarised, 1 step): 9 to 11 s each on 16 vCPUs (Intel Xeon), summing to 30 s."]}}